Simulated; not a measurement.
{"formula": "FeTiTe", "space_group": "F-43m", "property": "Seebeck coefficient against doping and temperature", "of": {"carriers": "electrons"}, "method": {"name": "Boltzmann equation at a constant relaxation time, on HSE06's bands with spin–orbit coupling", "program": "The DFT code and BoltzTraP2 26.3.1", "known_error": "In our only tests with gaps over 1 eV in r²SCAN, on three oxides and TiCoSb, whose gaps reach 2.2 eV, it fell short of all 14 measured coefficients, typically by a third. Our tests had bands that were fitted to HSE06's levels at fewer k-points."}, "notes": ["Each mass is that of one parabolic band with as many electrons and the same conductivity or Seebeck coefficient.", "While one sign of carrier conducts, the coefficient depends on how the relaxation time changes with energy, and not on its length. The second set of values has scattering in proportion to the density of states, which in doped crystals missed measurements by more, nearly always falling short, and sometimes had the wrong sign.", "Doping only moves the Fermi level in the static crystal's bands, which is crude at 10²¹ per cm³. Phonon drag and polarons are left out, and whether the crystal can be so doped or so heated isn't calculated.", "The remaining notes are on the crystal's structure and ground state.", "The gap in r²SCAN is typically 20 to 30% too narrow, by our tests.", "r²SCAN puts the magnetic metals Cr, Fe and Co too low in energy beside many of their compounds, so this crystal's energy above the hull may be too high."], "caution": "Some of these results are doubtful; see the notes after them.", "structure": {"cell": {"a": 5.844}, "sites": [["Fe", "4a", 0, 0, 0], ["Ti", "4c", 0.25, 0.25, 0.25], ["Te", "4d", 0.75, 0.75, 0.75]], "relaxed_in": "r²SCAN", "starting_structure": "a calculated one from the Materials Project"}, "values": {"net_doping_per_cm3": [1e+18, 1e+19, 1e+20, 1e+21], "seebeck_coefficient_microvolt_per_K": {"300 K": [-808, -610, -414, -228], "600 K": [-884, -686, -487, -290], "900 K": [-916, -718, -520, -321]}, "seebeck_coefficient_with_scattering_by_density_of_states_microvolt_per_K": {"300 K": [-644, -446, -257, -136], "600 K": [-814, -616, -420, -241], "900 K": [-883, -685, -488, -295]}, "conductivity_over_relaxation_time_1e18_per_ohm_m_s": {"300 K": [0.0085, 0.085, 0.85, 8.4], "600 K": [0.0087, 0.087, 0.87, 8.7], "900 K": [0.0085, 0.085, 0.85, 8.5]}, "undoped_seebeck_coefficient_microvolt_per_K": {"900 K": 474}, "undoped_seebeck_coefficient_with_scattering_by_density_of_states_microvolt_per_K": {"900 K": 798}, "undoped_conductivity_over_relaxation_time_1e18_per_ohm_m_s": {"900 K": 0.00014}, "undoped_carriers_of_each_sign_per_cm3": {"900 K": 5100000000000000.0}, "fermi_level_above_the_conduction_band_bottom_eV": {"300 K": [-0.16, -0.1, -0.04, 0.03], "600 K": [-0.39, -0.27, -0.15, -0.02], "900 K": [-0.63, -0.45, -0.27, -0.09]}, "conductivity_mass_in_electron_masses": {"300 K": [3.3, 3.3, 3.3, 3.3], "600 K": [3.3, 3.3, 3.3, 3.2], "900 K": [3.3, 3.3, 3.3, 3.3]}, "seebeck_mass_in_electron_masses": {"300 K": [11, 11, 12, 12], "600 K": [10, 10, 10, 10], "900 K": [8.8, 8.8, 8.8, 8.7]}, "highest_power_factor_over_relaxation_time_1e10_W_per_m_K2_s": {"300 K": 44, "600 K": 73, "900 K": 88}, "doping_at_that_power_factor_per_cm3": {"300 K": 1e+21, "600 K": 1e+21, "900 K": 1e+21}, "seebeck_coefficient_at_that_power_factor_microvolt_per_K": {"300 K": -228, "600 K": -290, "900 K": -321}, "gap_of_these_bands_eV": 2.02}, "ground_state": {"method": "r²SCAN", "program": "dft", "energy_above_hull_meV_per_atom": 150, "magnetic_order": "none"}, "notes_on_the_results": {"notes": ["HSE06's levels were calculated at every k-point. A rough fit to them, from r²SCAN's bands, served only to choose the first of those k-points.", "The bands have a gap of 2.02 eV, against a gap of 1.28 eV in r²SCAN with spin–orbit coupling.", "Within 0.3 eV of their bottom, the conduction bands have minima at X (3 valleys) and at X (3 valleys, 0.04 eV higher). Valleys with a barrier of under 15 meV between them count as one. Where two bands cross, the interpolation can make the crossing look like a valley.", "The sums count the calculated bands' states within 1.2 eV of the band edges, with BoltzTraP2's limit on the Fermi function's argument (fd._FD_XMAX) set to 60. For the second set, our script finds the mean squared velocity at each energy in bins of 0.005 meV, on up to eight randomly shifted k-meshes.", "BoltzTraP2 interpolated the bands from 168 k-points that symmetry leaves distinct, and misses further points near the edges by about 2 meV. As a check, the sums were repeated with those further points in the interpolation, with other random shifts. That changes the given tables of Seebeck coefficients and conductivities by 1% or less, with a coefficient's size taken as at least 86 μV/K and at most 500.", "The undoped values hang on the gap, and the coefficient above all on the assumption that electrons and holes have the same relaxation time. At 900 K they hold only for a perfect crystal, since a real one's defects can outnumber so few carriers. At 300 and 600 K so few carriers cross the gap that they aren't given.", "The highest power factor is sought among the dopings of 10¹⁷ to 10²¹ per cm³ that give the coefficient the carriers' own sign, and leave the Fermi level within 0.5 eV of the gap. At 300, 600 and 900 K it is still rising at one of those limits."]}, "run_times": {"this_property": ["r²SCAN+SOC single point with band energies, 7 runs (3 atoms, 6×6×6 k-mesh): from 10 s (bands at 10 k-points) to 31 s (bands at 132 k-points) on 4 vCPUs (Intel Xeon), summing to 2.4 min.", "Gaussian-process model of a hybrid's correction to the bands, 5 runs: 2 to 7 s each on 4 vCPUs (AMD EPYC), summing to 21 s.", "HSE06+SOC single point with band energies, 4 runs (3 atoms, 5×5×5 k-mesh, light settings): from 41 s (bands at 28 k-points) to 69 s (bands at 20 k-points) on 16 vCPUs (Intel Xeon), summing to 3.6 min.", "HSE06+SOC single point with band energies, 4 runs (3 atoms, 5×5×5 k-mesh, light settings): from 64 s (bands at 3 k-points) to 6.5 min (bands at 247 k-points) on 16 vCPUs (Intel Xeon), summing to 14 min.", "BoltzTraP2, band interpolation and Boltzmann transport, 2 runs (3 atoms, 16 bands): 34 s (168 irreducible k-points) and 37 s (208 irreducible k-points) on 4 vCPUs (AMD EPYC).", "BoltzTraP2, band interpolation and search for valleys (3 atoms, 16 bands, 168 irreducible k-points): 7 s on 4 vCPUs (AMD EPYC).", "Together these used 5.1 vCPU-hours."]}}